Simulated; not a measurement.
{"formula": "Y4NiIn3", "space_group": "P4/mmm", "property": "magnetic ground state among collinear orders", "method": {"name": "r²SCAN", "program": "dft", "known_error": "On metals with no moment on V to Ni or in an f shell in our tests, it told rightly whether a magnet has a net moment or is an antiferromagnet in 4 of 7, gave moments to 7 of 18 that have no magnetic order, and made weak magnets' moments several times too large. Its competing phases and elements may have used any of our builds. Put on one zero, their energies agreed within 0.13 meV per atom in nine of ten, but about one magnetic run in fifty ended in another state."}, "notes": ["The moments are spins alone, and a site's is that within a sphere whose radius is about 0.4 of its atom's shortest bond.", "A label such as Y2 counts that element's sites, in the structure's order."], "caution": "Some of these results are doubtful; see the notes after them.", "values": {"magnetic_order": "antiferromagnetic", "kind_of_order_is_decided_in_this_method": false, "net_moment_μB_per_formula_unit": 0.0, "site_moments_μB": {"Y2": [0.19, -0.19]}, "list_of_orders": [{"order": "the ground state's order (spins opposed in all of the Y2–Y2 pairs at 4.39 Å and none at 12.02 Å)", "energy_meV_per_magnetic_atom": -0.1}, {"order": "parallel spins", "energy_meV_per_magnetic_atom": 0}, {"order": "spins opposed in all of the Y2–Y2 pairs at 4.39 Å and all at 12.02 Å", "energy_meV_per_magnetic_atom": 0.2}, {"order": "spins opposed in none of the Y2–Y2 pairs at 4.39 Å and all at 12.02 Å", "energy_meV_per_magnetic_atom": 0.7}]}, "structure": {"cell": {"a": 3.464, "c": 16.413}, "sites": [["Y", "2g", 0, 0, 0.0988], ["Y", "2g", 0, 0, 0.3663], ["Ni", "1c", 0.5, 0.5, 0], ["In", "1d", 0.5, 0.5, 0.5], ["In", "2h", 0.5, 0.5, 0.2342]], "relaxed_in": "r²SCAN", "starting_structure": "a calculated one from the Alexandria database"}, "ground_state": {"method": "r²SCAN", "program": "dft", "energy_above_hull_meV_per_atom": 62}, "notes_on_the_results": {"notes": ["By their coarse meshes of k-points, the list's energies can be several meV off.", "The magnetic order is undecided, since the lowest states are too close to rank with confidence. One of them has a net moment of 0.5 μB per formula unit, and the values are for another. Spins are parallel out to 3.46 Å, and opposed in all of the Y2–Y2 pairs at 4.39 Å and in none at 4.90 Å. The spins form (001) layers 4.4 to 12.0 Å apart, two up and two down. DFT often gives a metal weak moments that the real one lacks, so this one's may not be real.", "This is the lowest state found from 13 collinear starts. The list's distances and energies, per magnetic atom, are from rougher runs with fewer k-points, on the structure relaxed from parallel spins. With the full k-points, and relaxed only where that promised a gain, this state lies 1.5 meV per magnetic atom below parallel spins. Relaxing this order promised next to no gain, so its structure is the one to which the parallel start relaxed. The list leaves out the state without moments, which lies at +14.4. The atoms that count as magnetic here are half of the Y."]}}